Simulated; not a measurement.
{"formula": "BiIn2Te4", "space_group": "P4/nnc", "property": "refractive index and optical absorption", "method": {"name": "r²SCAN+rVV10 by independent particles, moved to HSE06's gap, without excitons, local fields, phonons or spin–orbit coupling", "program": "dft", "known_error": "In our tests on 54 crystals with direct gaps over 1.2 eV, it missed the refractive index measured below the gap by 3% on average, while Abbe numbers were about a quarter too high, and absorption near the edge was often only half the measured."}, "notes": ["If p, d or f levels of Bi and Te form a band edge, spin–orbit coupling mixes them, which can brighten a weak or forbidden transition, though not one that parity forbids, and can shrink the spread between polarisations.", "The onsets share the error of HSE06's gap. In our tests on 56 compounds of Tl, Pb or Bi, HSE06 without spin–orbit coupling missed the measured gap by 0.5 eV on average, and was usually too wide.", "The remaining notes are on the crystal's structure and ground state.", "Without spin–orbit coupling, the gap in r²SCAN+rVV10 of a compound of Pb, Bi or Po can be far wider than the real one, as it is in PbTe and Bi₂Te₃.", "With spin–orbit coupling a gap in r²SCAN+rVV10 is usually too narrow, so it needn't be nearer the real one than the gap without."], "caution": "Some of these results are doubtful; see the notes after them.", "structure": {"origin_choice": 2, "cell": {"a": 8.384, "c": 14.371}, "sites": [["Bi", "4e", 0.25, 0.25, 0.1386], ["In", "4c", 0.25, 0.75, 0.75], ["In", "4d", 0.25, 0.75, 0], ["Te", "16k", 0.0588, 0.5751, 0.1258]], "relaxed_in": "r²SCAN+rVV10", "starting_structure": "a guess, made by putting other elements into another crystal's structure, and relaxing or resizing it with learned potentials"}, "values": {"refractive_index_at_long_wavelengths": 3.27, "electronic_permittivity": 10.7, "refractive_index_at_589_nm": 4.16, "refractive_index_at_589_nm_by_polarisation": {"across c": 4.29, "along c": 3.88}, "birefringence_at_long_wavelengths": 0.165, "birefringence_at_589_nm": 0.413, "abbe_number": null, "onset_of_direct_absorption_at_1_per_μm_eV": 1.79, "onset_above_band_gap_eV": 0.25, "onset_of_direct_absorption_at_10_per_μm_eV": 2.33, "direct_absorption_at_589_nm_per_μm": 3.2, "efficiency_of_an_ideal_solar_cell_0.5_μm_thick_by_direct_absorption_percent": 23.0}, "ground_state": {"method": "r²SCAN+rVV10", "program": "dft", "energy_above_hull_meV_per_atom": 0, "magnetic_order": "none"}, "notes_on_the_results": {"notes": ["Every transition is moved up by 0.33 eV, which makes the least direct gap 1.61 eV, as in HSE06. The band gap in HSE06 is 1.54 eV, and without phonons nothing is absorbed between the two.", "The transition across r²SCAN+rVV10's least direct gap, at A, is weak: its Kane energy 2|p|²/m is 0.33 eV, as a mean over polarisations (0.50 across c and 0.00 along c). Several states lie at each end, and the Kane energy is summed over those at one end. The first transition at that point whose mean Kane energy is 1 eV or more lies 0.15 eV higher.", "Some polarisation reaches 1 per μm at 1.76 eV, and at 2.06 eV all of them do, a spread of 0.31 eV. By axis, it is first reached at 1.76 eV across c and 2.06 eV along c.", "Up to 9 eV, the mean ε₂, smoothed, has peaks of 25 at 3.4 eV and 8.6 at 5.8 eV.", "Light of 589 nm lies above the direct gap, so the index there is the real part of a complex one, which we haven't tested and which can change fast with the wavelength. The mean index rises by 0.8237 from 656 to 486 nm, for an Abbe number of 3.8, which doesn't count, since the crystal absorbs at or near those wavelengths.", "Sunlight (AM1.5G) offers 27.7 mA/cm² above the band gap of 1.54 eV, of which a film 500 nm thick on a mirror, with no reflection at its front, absorbs 20.3 by direct transitions. With only the radiative loss of a perfect absorber with that gap, a film's efficiency would be 23.0%.", "Spin–orbit coupling, which is left out, narrows the least direct gap by 0.30 eV, and may move the onsets by as much. The absorption at 589 nm could then be much stronger. A solar cell's efficiency could be far from this one.", "The remaining notes are on the crystal's structure and ground state.", "The ground state's band edges weren't searched for again with spin–orbit coupling, so its gap with that may be too wide."]}, "run_times": {"this_property": ["HSE06 single point with band energies (28 atoms, 8 k-points, bands at 3 k-points): 74 s on 32 vCPUs (AMD EPYC).", "r²SCAN+rVV10 single point with independent-particle optics (28 atoms, 18 k-points, 171 empty bands): 14 min on 16 vCPUs (AMD EPYC).", "r²SCAN+rVV10 single point with independent-particle optics (28 atoms, 18 k-points, 1 k-point for the optics, 47 empty bands): 88 s on 4 vCPUs (AMD EPYC).", "Together these used 4.6 vCPU-hours."]}}